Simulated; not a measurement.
{"formula": "Hf5Co2Pt", "space_group": "I4/mcm", "property": "relaxed structure and formation energy", "method": {"name": "r²SCAN", "program": "our DFT code", "known_error": "On alloys and other crystals with few anions or none in our tests, it missed measured formation enthalpies by 0.05 eV per atom and volumes by 1.5% on average. Its competing phases and elements may have used any of our builds. Put on one zero, their energies agreed within 0.13 meV per atom in nine of ten, but about one magnetic run in fifty ended in another state."}, "notes": ["A learned potential took the relaxation's first steps, and DFT finished it. No distortion of lower symmetry was looked for, except any that an order of spins or orbitals brings, so the crystal may be unstable against one.", "The values with spin–orbit coupling rest on a further run, with no atom moved. All the others leave it out. In our tests on six compounds, our DFT code and VASP differed by 0.01 eV per atom on average in the coupling's effect on the formation energy.", "The hull is built from a list of measured and predicted phases of these elements, in the same method. Most of those were relaxed by a learned potential and then loosely by DFT, which in a few left the potential's cell as it was.", "In our tests the cohesive energies of 22 transition metals missed by 0.4 eV per atom on average, and a compound carries its elements' errors in proportion.", "The states at the Fermi level are averaged over about 0.1 eV.", "A label such as Hf1 counts that element's sites, in the structure's order.", "The formation energy is relative to hcp Hf, ferromagnetic fcc Co (lower in r²SCAN than its usual form) and fcc Pt.", "Our list of phases has no other structure of this formula, so none was compared.", "r²SCAN puts the magnetic metals Cr, Fe and Co too low in energy beside many of their compounds, so one that has been made can seem unstable, most of all where that element is among its competing phases. In our tests, the formation energies of CoSb, Co₂P, Zr₂Co, HfCo₂, FeGe, FeSi and Cr₃Si lay about 0.1 to 0.2 eV per atom above measured ones, but those of Pt's alloys with Cr or Fe (CrPt₃, FePt, FePt₃ and Fe₃Pt) lay about as far below."], "structure": {"cell": {"a": 6.587, "c": 13.269}, "sites": [["Hf", "4c", 0, 0, 0], ["Hf", "16l", 0.1667, 0.6667, 0.1442], ["Co", "8h", 0.367, 0.867, 0], ["Pt", "4a", 0, 0, 0.25]], "relaxed_in": "r²SCAN", "before_relaxation": {"source": "a calculated one from the Alexandria database", "space_group": "I4/mcm", "cell": {"a": 6.63, "c": 13.256}, "sites": [["Hf", "4c", 0, 0, 0], ["Hf", "16l", 0.1661, 0.6661, 0.1444], ["Co", "8h", 0.3661, 0.8661, 0], ["Pt", "4a", 0, 0, 0.25]]}}, "values": {"formation_energy_eV_per_atom": -0.432, "energy_above_hull_meV_per_atom": 91, "cohesive_energy_eV_per_atom": 6.3, "band_gap_eV": 0.0, "states_at_fermi_level_per_eV_per_atom": 1.11, "unenhanced_sommerfeld_coefficient_mJ_per_K2_per_mol_of_atoms": 2.61, "density_g_per_cm3": 13.91, "volume_Å3_per_atom": 17.99, "magnetic_order": "none", "formation_energy_with_spin_orbit_eV_per_atom": -0.446, "band_gap_with_spin_orbit_eV": 0.0, "states_at_fermi_level_with_spin_orbit_per_eV_per_atom": 1.06, "dimensions_of_bonding": 3, "is_polar": false, "nearest_neighbours_Å": {"Co–Co": 2.48, "Hf–Co": 2.57, "Hf–Pt": 2.83}, "neighbours": {"Hf1": "4 Co at 2.57 Å, 8 Hf at 3.11 Å and 2 Pt at 3.32 Å", "Hf2": "3 Co (1 at 2.67 and 2 at 2.76 Å), 2 Pt at 2.83 Å and 10 Hf at 3.11 to 3.57 Å", "Co": "1 Co at 2.48 Å and 8 Hf (2 at 2.57, 2 at 2.67 and 4 at 2.76 Å)", "Pt": "10 Hf (8 at 2.83 and 2 at 3.32 Å)"}, "lowest_mixture_of_other_formulas": [{"formula": "HfCo", "space_group": "Pm-3m", "share_of_atoms": 0.5, "formation_energy_eV_per_atom": -0.412, "structure_is_from": "the Materials Project"}, {"formula": "Hf2Pt", "space_group": "Fd-3m", "share_of_atoms": 0.375, "formation_energy_eV_per_atom": -0.846, "structure_is_by_analogy": true}, {"formula": "Hf", "share_of_atoms": 0.125}], "energy_above_that_mixture_meV_per_atom": 91}, "notes_on_the_results": {"notes": ["No lower state came from starting with parallel or opposed spins."]}, "run_times": {"relaxation_and_ground_state": ["The learned potential PET-OMat, first guess at the structure, which DFT may not use (16 atoms): 11 s on 4 vCPUs (Intel Xeon).", "Our DFT code, r²SCAN single point, 6 runs (16 atoms): from 23 s (147 k-points, light settings) to 82 s (147 k-points, spin-polarised, light settings) on 4 vCPUs (Intel Xeon), summing to 5.6 min.", "Our DFT code, r²SCAN single point, 6 runs: from 23 s (16 atoms, 147 k-points, spin-polarised, light settings) to 95 s (32 atoms, 72 k-points, spin-polarised, light settings) on 16 vCPUs (Intel Xeon), summing to 5.9 min.", "Our DFT code, r²SCAN relaxation (16 atoms, 147 k-points, 5 steps): 65 s on 16 vCPUs (Intel Xeon).", "Our DFT code, r²SCAN single point with band energies (16 atoms, 147 k-points, bands at 90 k-points): 30 s on 16 vCPUs (Intel Xeon).", "Our DFT code, r²SCAN single point with density of states (16 atoms, 75 k-points, 600-point k-mesh for the density of states): 18 s on 16 vCPUs (Intel Xeon).", "Our DFT code, r²SCAN+SOC single point with density of states (16 atoms, 75 k-points, 600-point k-mesh for the density of states): 36 s on 16 vCPUs (AMD EPYC).", "Together these used 2.6 vCPU-hours."]}}